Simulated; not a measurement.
{"formula": "Na2PdS2", "space_group": "Cmc2_1", "property": "vacancy", "of": {"defect": "Pd vacancy", "charge": 0}, "method": {"name": "r²SCAN supercell, relaxed in a fixed cell", "program": "dft", "known_error": "In 25 pure metals the vacancy's energy was 0.3 eV from the measured one on average and up to 1.1 eV off, and five vacancies other than O's in compounds with a gap were 0.2 to 1.1 eV too low; no alloy or metallic compound was checked, and of magnetic compounds only two oxides, whose O vacancies were 0.3 and 0.9 eV too high."}, "notes": ["It is in a supercell of 60 atoms that repeats every 10.3 Å.", "In the compound the chemical potential of Pd is at most its element's, and wherever it is lower, the vacancy costs less by as much.", "Only the neutral defect was calculated, though in a crystal with a gap a charged one may cost less.", "The remaining notes are on the crystal's structure and ground state.", "The gap in r²SCAN is typically 20 to 30% too narrow, by our tests."], "caution": "Some of these results are doubtful; see the notes after them.", "values": {"formation_energy_with_its_atom_put_in_its_element_eV": 2.52, "element_as": "fcc Pd (space group Fm-3m, ferromagnetic in r²SCAN, unlike the real metal; the moments lower that metal by about 10 meV per Pd atom)", "change_of_net_moment_muB": 0.0}, "structure": {"cell": {"a": 3.552, "b": 10.323, "c": 10.87}, "sites": [["Na", "4a", 0, 0.068, 0], ["Na", "4a", 0, 0.3268, 0.2103], ["Pd", "4a", 0, 0.366, 0.8742], ["S", "4a", 0, 0.046, 0.2574], ["S", "4a", 0, 0.2202, 0.4932]], "relaxed_in": "r²SCAN", "starting_structure": "a calculated one from the Materials Project"}, "ground_state": {"method": "r²SCAN", "program": "dft", "energy_above_hull_meV_per_atom": 0, "magnetic_order": "none"}, "notes_on_the_results": {"notes": ["With no atom moved, it would take 3.24 eV in a run without spin, and perhaps far less with spin.", "Relaxing moves the nearest atoms: 4 S by between 0.63 Å inwards and 0.30 Å outwards. The only distance that shortens by 0.4 Å or more, to under 3.6 Å, is S–S, from 3.13 to 2.10 Å.", "The crystal's gap in r²SCAN is 1.19 eV, and the vacancy leaves no level deep in it, and no free electrons or holes.", "A learned potential (PET-OMat) gave DFT its first guess. It also pushed the atoms around this vacancy to look for other minima, and the lowest that it reached in that way led DFT to the form that counts. Such a search can miss a still lower one. Three further starting structures for DFT had a new bond between two of the vacancy's anions. Those gave no clearly lower form. Also relaxed: the same site from its first guess, 0.32 eV higher (its largest move is S's 0.21 Å); the same site from a starting structure with bonded anions, 1.00 eV higher (its largest move is S's 0.68 Å and its shortest new contact is S–S at 2.20 Å).", "The remaining notes are on the crystal's structure and ground state.", "An estimate puts this formula's other structure higher. It rests on a stored DFT result in the DFT code's r²SCAN+rVV10, shifted by a fit to the scale of the DFT code's r²SCAN. Only the shift depends on a structure that a learned potential relaxed."]}, "run_times": {"this_property": ["The learned potential PET-OMat, relaxations of a supercell with a vacancy (59 atoms, 1 defect position): 31 s on 16 vCPUs (Intel Xeon).", "r²SCAN relaxation in a fixed cell, 8 runs (4 k-points): from 16 s (59 atoms, 7 steps) to 66 s (59 atoms, spin-polarised, 5 steps) on 16 vCPUs, summing to 4.3 min.", "r²SCAN single point, 15 runs (59 atoms): from 21 s (4 k-points, spin-polarised) to 71 s (3×3×3 k-mesh) on 16 vCPUs (Intel Xeon), summing to 9.0 min.", "r²SCAN single point, 3 runs: from 11 s (10 atoms, 24 k-points) to 46 s (59 atoms, 4 k-points) on 4 vCPUs (Intel Xeon), summing to 80 s.", "Together these used 3.8 vCPU-hours.", "Its runs, timed or not, include those on the perfect crystal, but not any shared ones behind its element's energy."]}}